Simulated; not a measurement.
{"reaction": "[AlCl2(SMe)]2 → 2 AlCl2(SMe)", "what": "Splitting the dimer of dichloro(methanethiolato)aluminium, in the gas", "ligands": {"SMe": "methanethiolato"}, "about": "Each species is calculated as one uncharged molecule in vacuum, in its lowest form found, whatever its form in a real solid, liquid or vapour. Molecules are chosen to fill series, and some have never been made.", "series": ["Splitting the dimer of MCl2(SMe), in the gas", "Splitting the dimer of Al(SMe)Z2, in the gas", "Splitting the dimer of AlCl2Z, in the gas"], "method": {"program": "The DFT code, in Gaussian basis sets, with all electrons and scalar relativity (X2C).", "structures": "Shapes, conformers and spins were searched with the learned potential OrbMol-v2. The lowest few of each spin were then relaxed in PBE0-D3(BJ), which also gave the harmonic vibrations. That used x2c-TZVPPall on C and H, and the energies' basis on other atoms.", "energies": "Single points on those structures, each with a search for lower electronic states, in x2c-TZVPPall (quadruple zeta from K on) with added diffuse functions, and with no counterpoise correction. Open shells are unrestricted, and so is a singlet where that lowers it. Each species has the spin that is lowest in ωB97M-V, which is the main method. ωB97M(2) is a double hybrid.", "CCSD(T)": "On restricted Hartree–Fock orbitals, in x2c-TZVPPall, plus MP2's change on going to x2c-QZVPPall with added diffuse functions. Hf to Hg instead have cc-pwCVTZ-PP and cc-pwCVQZ-PP, with core potentials. The valence is correlated, with any shells just under it, and the rest is frozen. It isn't extrapolated to a complete basis.", "thermal_terms": "An ideal gas at 1 bar, of rigid rotors with PBE0-D3(BJ)'s unscaled harmonic vibrations. The entropy of modes under about 100 cm⁻¹ is damped by Grimme's formula. Only one conformer counts, so entropies and free energies of floppy molecules are rough. All the methods share these terms, and the spin–orbit shift.", "charges_and_bond_orders": "Intrinsic charges and spin populations come from the DFT code's own form of intrinsic atomic orbitals, and bond orders are Wiberg–Mayer indices in similar orbitals.", "spin_orbit_coupling": "Only degenerate radicals' first-order lowering is counted, from their PBE0 orbitals, or for a free atom from the DFT code's built-in PBE atom."}, "check_against_measurements": "This reaction counts as unchecked, as the check had too few cases like it. On 20 measured enthalpies of splitting dimers (halides of Li, Na, K, Al, Ga, In, Sn and Fe, and Al2Me6), ωB97M-V is off by a mean of 5 kJ/mol (3.1%), and passes the marks that were set beforehand.", "check_of_the_search": "Of 139 random reactions that were searched again, with 2.5 times the effort and other random starts, 0 of 263 species and 2 of 32 saddles came out over 4 kJ/mol lower. The largest fall in a barrier was 41 kJ/mol (13%). The reaction enthalpies moved by a mean of 0.1 kJ/mol (0.04%). That leaves out 1 whose repeat hadn't ended.", "products_less_reactants": {"enthalpy_at_298_K_kJ_per_mol": {"ωB97M-V": 202.8, "PBE0-D3(BJ)": 216.9, "r²SCAN-D4": 206.4, "ωB97M(2)": 202.6, "CCSD(T)": 200.6}, "agreement": "The 5 values agree on its sign. They span 16 kJ/mol, or 8% of ωB97M-V's.", "its_parts_kJ_per_mol": {"ωB97M-V electronic energy": 208.7, "spin–orbit shift": 0.0, "PBE0-D3(BJ) zero-point energy": -6.4, "heating to 298 K": 0.5}, "PBE0-D3(BJ)_entropy_at_298_K_J_per_mol_K": 203, "ωB97M-V_Gibbs_energy_at_1_bar_kJ_per_mol": {"298 K": 142, "500 K": 101, "700 K": 62}, "D3(BJ)_dispersion's_part_of_PBE0's_value_kJ_per_mol": 31.8}, "ceilings_on_the_rate": {"method": "A rough ceiling, as no path was searched: the equilibrium constant, times the rate at which the two products would rejoin if every collision of hard spheres 5 Å across did so, and at most kT/h. A barrier to rejoining, a change of spin or the need to line up makes the real rate lower, perhaps by powers of ten. It's the forward rate alone, in the high-pressure limit, so a small molecule at a reactor's pressure can be far slower, and a surface far faster. The rates aren't checked against measurements, and an error of 10 kJ/mol changes one 8-fold at 300 °C. The methods share their entropies, whose error can be tenfold too, and isn't in the spread.", "200 °C": {"log10_of_the_rate_per_s": {"ωB97M-V": -2.4, "PBE0-D3(BJ)": -4.0, "r²SCAN-D4": -2.8, "ωB97M(2)": -2.4, "CCSD(T)": -2.2}, "spread_across_methods_in_powers_of_ten": 1.8, "in_ωB97M-V": {"set_by": "the products' parting", "ΔH_kJ_per_mol": 200, "log10_of_the_prefactor_of_exp(−ΔH/RT)_per_s": 19.7}}, "300 °C": {"log10_of_the_rate_per_s": {"ωB97M-V": 1.4, "PBE0-D3(BJ)": 0.1, "r²SCAN-D4": 1.1, "ωB97M(2)": 1.4, "CCSD(T)": 1.6}, "spread_across_methods_in_powers_of_ten": 1.5, "in_ωB97M-V": {"set_by": "the products' parting", "ΔH_kJ_per_mol": 198, "log10_of_the_prefactor_of_exp(−ΔH/RT)_per_s": 19.5}}, "400 °C": {"log10_of_the_rate_per_s": {"ωB97M-V": 4.1, "PBE0-D3(BJ)": 3.0, "r²SCAN-D4": 3.8, "ωB97M(2)": 4.1, "CCSD(T)": 4.2}, "spread_across_methods_in_powers_of_ten": 1.3, "in_ωB97M-V": {"set_by": "the products' parting", "ΔH_kJ_per_mol": 197, "log10_of_the_prefactor_of_exp(−ΔH/RT)_per_s": 19.3}}}, "species": [{"species": "[AlCl2(SMe)]2", "name": "dichloro(methanethiolato)aluminium dimer", "formula": "C2H6Al2Cl4S2", "spin": "singlet", "starts_relaxed": {"by the learned potential": 64, "by DFT, until clearly higher": 4}, "in_PBE0-D3(BJ)": {"bonds_to_the_centre": [{"ligand": "Cl", "count": 4, "distances_Å": {"Al–Cl": 2.099}, "bond_order": 0.89, "relaxed_force_constant_N_per_m": 246, "ligand's_intrinsic_charge_e": -0.38}, {"ligand": "SMe", "count": 2, "binds": "bridging", "distances_Å": {"Al–S": [2.325, 2.325]}, "sum_of_those_bonds'_orders": 1.24, "ligand's_intrinsic_charge_e": -0.06}], "angles_degrees": {"Cl–Al–Cl": [120], "Cl–Al–S": [109, 110], "S–Al–S": [96]}, "distance_between_the_centres_Å": 3.099, "bond_order_between_the_centres": 0.06, "centre's_charge_e": {"intrinsic": 0.82, "Bader": 2.38}, "dipole_moment_D": 0.69, "highest_filled_level_eV": -8.49, "orbital_gap_eV": 7.03, "zero_point_energy_kJ_per_mol": 230.5, "entropy_at_298_K_J_per_mol_K": 549, "strongest_harmonic_infrared_bands_[cm⁻¹,km/mol]": [[133, 28], [437, 131], [478, 286], [593, 253], [1460, 56]], "atoms_Å": "Al 0.000 0.000 0.000; Cl -2.056 -0.358 -0.230; Cl 1.219 0.310 -1.680; C -0.538 -2.384 2.166; S 0.916 -1.679 1.322; H -0.172 -2.967 3.007; H -1.214 -1.610 2.517; H -1.047 -3.024 1.450; Al 1.519 0.094 2.700; Cl 0.657 -0.185 4.594; Cl 3.577 0.457 2.514; C 1.643 2.764 0.755; S 0.354 1.728 1.519; H 1.168 3.338 -0.036; H 2.446 2.155 0.352; H 2.022 3.429 1.527"}}, {"species": "AlCl2(SMe)", "name": "dichloro(methanethiolato)aluminium", "formula": "CH3AlCl2S", "spin": "singlet", "starts_relaxed": {"by the learned potential": 24, "by DFT, until clearly higher": 3}, "in_PBE0-D3(BJ)": {"bonds_to_the_centre": [{"ligand": "Cl", "count": 2, "distances_Å": {"Al–Cl": 2.077}, "bond_order": 0.95, "relaxed_force_constant_N_per_m": 273, "ligand's_intrinsic_charge_e": -0.35}, {"ligand": "SMe", "count": 1, "distances_Å": {"Al–S": 2.15}, "bond_order": 1.07, "relaxed_force_constant_N_per_m": 245, "ligand's_intrinsic_charge_e": -0.21}], "angles_degrees": {"Cl–Al–Cl": [120], "Cl–Al–S": [119, 121]}, "centre's_charge_e": {"intrinsic": 0.93, "Bader": 2.34}, "dipole_moment_D": 2.06, "highest_filled_level_eV": -7.6, "orbital_gap_eV": 6.43, "zero_point_energy_kJ_per_mol": 112.1, "entropy_at_298_K_J_per_mol_K": 376, "strongest_harmonic_infrared_bands_[cm⁻¹,km/mol]": [[196, 24], [599, 152], [610, 165], [1471, 21], [3079, 13]], "atoms_Å": "Al 0.000 0.000 0.000; Cl -1.755 0.285 -1.073; Cl 1.184 1.641 0.502; C 2.137 -1.680 1.471; S 0.572 -1.989 0.583; H 2.877 -1.225 0.818; H 1.976 -1.051 2.343; H 2.495 -2.656 1.794"}}], "notes_on_the_results": {"remarks": ["The dimer is bridged by 2 SMe."]}, "run_times": ["search over shapes, conformers and spins, with the learned potential OrbMol-v2, 2 runs (8 to 16 atoms): 32 to 259 s each on 4 vCPUs (AMD EPYC).", "PBE0-D3(BJ) relaxations and vibrations, in the DFT code (16 atoms): 848 s on 8 vCPUs (AMD EPYC).", "single points in four functionals, with PBE0's charges and bond orders, in the DFT code (16 atoms): 142 s on 8 vCPUs (AMD EPYC).", "PBE0-D3(BJ) relaxations and vibrations, in the DFT code (8 atoms): 222 s on 4 vCPUs (AMD EPYC).", "single points in four functionals, with PBE0's charges and bond orders, in the DFT code (8 atoms): 78 s on 4 vCPUs (AMD EPYC).", "CCSD(T) in a triple-zeta basis, and MP2 in a quadruple-zeta one, in the DFT code (16 atoms): 533 s on 32 vCPUs (AMD EPYC).", "CCSD(T) in a triple-zeta basis, and MP2 in a quadruple-zeta one, in the DFT code (8 atoms): 39 s on 8 vCPUs (AMD EPYC)."]}